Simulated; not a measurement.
{"formula": "LiPdIn2", "space_group": "Fm-3m", "property": "optical response and colour of a metal", "method": {"name": "r²SCAN", "program": "dft", "known_error": "In our tests on 21 metals, its reflectance near 633 nm missed the measured one by 4 percentage points in the median, but by 19 to 28 in copper, TiN and AuAl₂, and in an earlier test by 38 in VN."}, "notes": ["The spectrum is that of independent particles, without local fields or spin–orbit coupling. The free electrons' damping isn't calculated, but taken as 0.1 eV. The transitions between bands are smeared by 0.1 eV, and their lifetimes, which would smooth peaks and dips, are left out.", "A reflectance is a flat surface's at normal incidence, and the colour is that of its mirror reflection in daylight. They and ε are means over polarisations. The film is free-standing and has that mean ε, and the sunlight is AM1.5G. The sphere is far smaller than the wavelength, and a value for a range is a mean over photon energy. The dip is the lowest clear local minimum from 390 to 750 nm, and its place is only rough.", "The lowest plasmon is taken as the first energy at which ε₁ rises through zero with an ε₂ under 2, or under 5 if that zero is sharp. The strongest peak of energy loss can lie far higher. Over 8 eV ε₁ often grazes zero, so the plasmon can be many eV wide, and another zero could have counted. Its energy hasn't been tested against measurement."], "structure": {"cell": {"a": 6.553}, "sites": [["Li", "4a", 0, 0, 0], ["Pd", "4b", 0.5, 0.5, 0.5], ["In", "8c", 0.25, 0.25, 0.25]], "relaxed_in": "r²SCAN", "starting_structure": "a calculated one from the Materials Project"}, "values": {"unscreened_plasma_energy_of_free_electrons_eV": 7.05, "lowest_plasmon_eV": 12.0, "interband_onset_eV": null, "reflectance_percent": {"450 nm": 68, "550 nm": 59, "633 nm": 53, "650 nm": 51}, "permittivity_at_633_nm": {"ε1": 1.3, "ε2": 21}, "dip_in_reflectance": {"wavelength_nm": 690, "reflectance_percent": 49}, "interband_ε2": {"0.5 eV": 45, "0.75 eV": 23, "1 eV": 14, "1.25 eV": 11, "1.5 eV": 11, "2 eV": 21, "3 eV": 9.3, "5 eV": 5.5}, "colour_CIELAB": {"L*": 81, "a*": 0, "b*": -8, "C*": 8}, "sunlight_absorbed_by_an_opaque_piece_percent": 32, "daylight_through_a_10_nm_film_percent": 20, "absorption_of_a_small_sphere_in_water_um2_per_um3": {"400 to 700 nm": 13, "700 to 1350 nm": 6.7}, "mean_interband_ε2_from_800_to_2500_nm": 19}, "ground_state": {"method": "r²SCAN", "program": "dft", "energy_above_hull_meV_per_atom": 7, "magnetic_order": "none"}, "notes_on_the_results": {"notes": ["The mean ε₁ first rises through zero at 1.78 eV, but with an ε₂ of 15 that is too damped to count as a plasmon. The lowest zero that is sharp, or has little loss, is the plasmon at 12.00 eV.", "Up to 8 eV, the mean ε₂ of the transitions between bands has local peaks of 45 at 0.5 eV and 22 at 2.2 eV. It is already over 1 at 0.3 eV, the lowest energy that is looked at, so no onset is given. A clear window, in which it stays under 1 just above the plasmon, is looked for only where the plasmon lies under 5 eV.", "Between 0.5 and 5 eV, a small sphere of it in water absorbs with its most prominent peak at 1.67 eV, where its cross-section for each volume is 14 μm² per μm³ and ε is −3.5 + 13i. By 5 eV that cross-section has risen further, to 85. The sphere's plasmon needs ε₁ near −3.5 and a small ε₂."]}, "run_times": {"this_property": ["r²SCAN single point with independent-particle optics (4 atoms, 1,024 k-points, 27 empty bands): 95 s on 4 vCPUs (AMD EPYC)."]}}